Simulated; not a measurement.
{"formula": "Mn2InO5", "space_group": "Cmcm", "property": "magnetic ground state among collinear orders", "method": {"name": "r²SCAN+U (U = 1.7 eV on Mn)", "program": "dft", "known_error": "On oxides and halides with a U in our tests, it told rightly whether a magnet has a net moment or is an antiferromagnet in 158 of 184, missed measured ordered moments by 0.3 μB on average, and gave an order to 10 of 11 that really have none. Its competing phases and elements may have used any of our builds. Put on one zero, their energies agreed within 0.13 meV per atom in nine of ten, but about one magnetic run in fifty ended in another state."}, "notes": ["The moments are spins alone, and a site's is that within a sphere whose radius is about 0.4 of its atom's shortest bond.", "A label such as O2 counts that element's sites, in the structure's order."], "caution": "Some of these results are doubtful; see the notes after them.", "structure": {"cell": {"a": 3.967, "b": 9.699, "c": 9.967}, "sites": [["Mn", "8f", 0, 0.1374, 0.0552], ["In", "4c", 0, 0.7948, 0.25], ["O", "4c", 0, 0.211, 0.25], ["O", "8f", 0, 0.0474, 0.6092], ["O", "8f", 0, 0.3136, 0.551]], "relaxed_in": "r²SCAN+U (U = 1.7 eV on Mn)", "starting_structure": "a calculated one from the Alexandria database"}, "values": {"magnetic_order": "antiferromagnetic", "kind_of_order_is_decided_in_this_method": true, "net_moment_μB_per_formula_unit": 0.0, "site_moments_μB": {"Mn": [3.05, -3.05], "O2": [0.04, -0.04], "O3": [0.08, -0.08]}, "list_of_orders": [{"order": "the ground state's order (spins opposed in all of the Mn–Mn pairs at 2.89 Å, none at 3.14 Å, all at 3.91 Å and none at 3.95 Å)", "energy_meV_per_magnetic_atom": -17.1}, {"order": "spins opposed in all of the Mn–Mn pairs at 2.89 Å, none at 3.14 Å, none at 3.91 Å and none at 3.95 Å", "energy_meV_per_magnetic_atom": -15.3}, {"order": "parallel spins", "energy_meV_per_magnetic_atom": 0}, {"order": "spins opposed in none of the Mn–Mn pairs at 2.89 Å, none at 3.14 Å, all at 3.91 Å and none at 3.95 Å", "energy_meV_per_magnetic_atom": 5.2}, {"order": "spins opposed in all of the Mn–Mn pairs at 2.89 Å, half at 3.14 Å, none at 3.91 Å and all at 3.95 Å", "energy_meV_per_magnetic_atom": 103}]}, "ground_state": {"method": "r²SCAN+U", "program": "dft", "energy_above_hull_meV_per_atom": 100}, "notes_on_the_results": {"notes": ["By their coarse meshes of k-points, the list's energies can be several meV off.", "Another structure of this formula, one from the Materials Project in space group Pbam, lies 94 meV per atom below the crystal.", "Spins are opposed in all of the Mn–Mn pairs at 2.88 Å and in none at 3.15 Å. The pairs that O bridges at over 140° are Mn–O–Mn at 3.97 Å (153°), all parallel.", "This is the lowest state found from 13 collinear starts. The list's distances and energies, per Mn, are from rougher runs with fewer k-points, on the structure relaxed from parallel spins. With the two compared states relaxed and with the full k-points, this state lies 20 meV per Mn below parallel spins. The list leaves out further states, from +16.3 up.", "The electrons with a U may settle in several states, and this is the lowest that a search found in this cell.", "The crystal comes out as a metal with its U, which suits insulators: a U favours moments, and an order of charges or orbitals that would open a gap can be missed."]}}